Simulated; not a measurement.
{"defect": "a vacancy of N", "place": "0.4 Å into the amorphous SiO₂ from interface 2, Si₃N₄ under SiO₂", "stack": "SiO₂ on Si₃N₄ (model 2)", "series": ["the N vacancy in a stack of SiO₂ on Si₃N₄ (model 2), by its depth at interface 2, Si₃N₄ under SiO₂"], "model": "The clean cell has 264 atoms and is 11.3 × 11.3 Å in the plane. It repeats 14 Å of amorphous Si₃N₄ and 12 Å of amorphous SiO₂, with no vacuum. The two glasses are one small, fully bonded network, of about 2.8 g/cm³ in the nitride and 2.3 in the oxide. 11% of the nitride's atoms are H, which its band edges and permittivity leave out. The cell is one of 48 networks that were annealed by switching bonds under a model of springs, with 17 H atoms on chosen sorts of site. The learned potential PET-MAD relaxed the lowest, and r²SCAN chose among eight for a low energy, a clean gap and a usual density. The cell was aged until 47 anneals and pushes with PET-MAD proposed nothing that r²SCAN put 0.01 eV lower. r²SCAN then relaxed its atoms and its period. A real interface has many local structures, and this is only one.", "method": "Plane-wave PAW DFT in our DFT code, with waves that fade out about a cutoff of 510 eV and end at 561, the one k-point (¼, ¼, ¼) and 0.01 eV of Gaussian smearing. The meta-GGA r²SCAN and the screened hybrid HSE06 each relaxed all the atoms, at a fixed lattice. The learned potential PET-MAD, which knows no charge, relaxed 72 starts near this site and proposed 23 forms. Rough neutral single points, and then the relaxed states' orbitals, suggested which charges could be stable with the Fermi level between about -1.6 and 4.8 eV on HSE06's scale below. No charge past ±4 was tried, nor past ±2 in a cell that differs from the clean one only by an O atom or an added H. r²SCAN relaxed the likeliest forms, and some that were built by rule, with the charge +3, +2, +1, 0, −1, −2 or −3. In each charge that it held, it also relaxed any new form among the lowest two that another learned potential found from those forms and 32 or more distortions. That search had two rounds, whose starts and forms are counted together, repeats included. The second had more and other distortions, and handed up to twice as many forms to r²SCAN. HSE06 relaxed the lowest of them and further starts, with the charge +1, 0 or −1. Each charge's lowest state was then solved again, in every functional, with a free spin and a search for lower electronic states. A charge counts only if it stays at the defect. Its periodic images are removed by this study's own solution of Komsa and Pasquarello's model, with a Gaussian charge and a fitted dipole between layers of calculated permittivity, lined up at the far atoms. As a check, HSE06 relaxed each state again in a cell of twice the area, without that search. A layer's band edges are calculated apart, in the same functional on a k-mesh, and lined up by the potential at its inner atoms. They are the bulk material's, and lack a thin layer's confinement, though a monolayer's are those of the lone sheet. A crystal's have r²SCAN's shift from spin–orbit coupling, which nothing else has, and a glass's lie in the tails of its bands. No energy has vibrations or temperature.", "known_errors": "Against 10 measured levels of dangling bonds at Si and SiC under SiO₂, HSE06 was 0.58 eV off on average (28% of the gap). That failed our check, as it did no better between like cases than predicting no change. On Si its +1/0 levels were on average 0.31 eV too low (28%), and its 0/−1 levels 0.13 eV too high (12%). On SiC those of a C adatom over a second-layer C, which may not be the measured centre, were 2.01 eV too high (62%). Against 46 measured levels of main-group defects in bulk crystals, placed in the middle of such stacks' channels, HSE06 gave a value for 43, and was 0.13 eV off on average (7% of the gap). That missed our marks, but beat predicting no change between like cases. Against 24 measured levels of transition metals placed likewise, HSE06 was 0.18 eV off on average (13% of the gap). That passed our check. Against 9 measured levels in insulators, which are less surely assigned, HSE06 gave a value for 7, and was 0.54 eV off on average (8% of the insulator's calculated gap), mostly too low. That missed our marks, but beat predicting no change between like cases. Against 36 measured valence offsets at insulators, HSE06 was 0.73 eV off on average (36% of their size), mostly too low. That missed our marks, but beat predicting no change between like cases. HSE06's isotropic hyperfine couplings were a median of 22% from 9 measured ones. That missed our marks, but beat predicting no change between like cases. This stack's HSE06 barrier for holes from amorphous Si₃N₄ into amorphous SiO₂, as a mean over its interfaces, is 0.03 eV (1%) over one laboratory's measurement. At the nitride's K centre (a dangling bond on Si with three N behind it), HSE06 had the neutral's spin on that Si, as measured, at 6 of 6 sites, and the measured negative U at 2 of 6 sites (with no value at 1). The mean of its two levels was 1.22 eV too low (27% of the gap). This is no independent check. A 4×4 k-mesh moved r²SCAN's formation energies of seven defects by up to 0.03 eV (about 1%) in a stack on Si that is 12 Å wide, and a Si vacancy's by 0.18 eV (about 5%) in one of 11 Å. The search for forms had one round unless the method says two, and it can miss a lower one, above all in a glass. After one round, a harder search put some charge over 0.1 eV lower in r²SCAN in 18 of 70 random defects, by 0.55 eV on average (19% of those formation energies) and up to 1.3. After two, a third round did so in 8 of 50 others, by 0.47 eV on average (23% of those formation energies) and up to 1.0. A state with fewer than two unpaired electrons had our DFT code's light search for lower electronic states, and its standard one lowered none of 180 such states. In 139 defects, VASP's r²SCAN levels on the same structures differed by 0.02 eV on average (0.8% of the first layer's HSE06 gap).", "notes": ["In HSE06 these atoms have left their sites in the clean stack, by up to 1.8 Å: in charge +1, O234. The energies and levels of such a charge include that rearrangement.", "In HSE06's charge +1, 0 and −1 one of the stack's own H atoms has left its bond (N92–H93), which makes another defect. Its energy and levels include that reaction.", "The defect may have further levels in its own layer's wider gap, since a charge whose orbital lies in the bands of amorphous Si₃N₄ can't be kept on it here."], "conventions": "Edges, levels and orbitals count from each functional's own valence edge of amorphous Si₃N₄, where that layer comes nearest to the defect. A formation energy has the Fermi level there, and exchanges atoms with N₂ molecules. Atoms keep their numbers in the clean stack. The near atoms' places count from the defect's centre, with z across the layers. Each is at its periodic image nearest that, so a bond may cross the cell's edge. An IAO charge is an atom's charge in our DFT code's intrinsic atomic orbitals. A distortion includes any shift of whole layers against each other, which so small a cell can exaggerate.", "the_site_in_the_clean_stack_in_HSE06": {"atoms": [{"atom": "N35", "bonds_angstrom": ["Si 1.732", "Si 1.734", "Si 1.735"], "bond_angles_degrees": [114.5, 116.1, 129.1], "iao_charge": -1.15}], "distances_between_its_neighbours_angstrom": [2.92, 2.94, 3.13]}, "band_edges_eV": {"HSE06": {"amorphous Si₃N₄": {"valence": 0.0, "conduction": 4.44}, "amorphous SiO₂": {"valence": -2.63, "conduction": 4.85}}, "HISS": {"amorphous Si₃N₄": {"valence": 0.0, "conduction": 5.27}, "amorphous SiO₂": {"valence": -2.86, "conduction": 5.68}}, "TASK": {"amorphous Si₃N₄": {"valence": 0.0, "conduction": 4.51}, "amorphous SiO₂": {"valence": -2.6, "conduction": 5.9}}, "r²SCAN": {"amorphous Si₃N₄": {"valence": 0.0, "conduction": 3.55}, "amorphous SiO₂": {"valence": -2.38, "conduction": 3.98}}}, "lowest held charges as the Fermi level rises through the gap of amorphous Si₃N₄": {"HSE06": ["+1", "−1"], "HISS": ["+1", "−1"], "TASK": ["+1", "−1"], "r²SCAN": ["+1", "−1"]}, "charge_transition_levels": [{"charges": "+1/0", "eV": {"HSE06": 2.9, "HISS": 3.37, "TASK": 2.49, "r²SCAN": 2.2}, "against amorphous Si₃N₄": {"in the gap": ["HSE06", "HISS", "TASK", "r²SCAN"]}, "in_HSE06": {"both_charges_can_be_the_lowest": false, "mass_weighted_distortion_angstrom_root_u": 11.5, "note": "The two charges differ in their bonds, so the distortion and any relaxation energy include that rebonding, which may have a barrier.", "from the edges of amorphous Si₃N₄, eV": {"over_valence": 2.9, "under_conduction": 1.55}, "from the edges of amorphous SiO₂, eV": {"over_valence": 5.52, "under_conduction": 1.95}, "at the fixed atoms of charge 0": {"vertical_level_eV": -0.04, "relaxation_energy_eV": 2.94}, "eV in a cell of twice the area": 2.91}}, {"charges": "+1/−1", "eV": {"HSE06": 2.42, "HISS": 2.97, "TASK": 1.93, "r²SCAN": 1.76}, "against amorphous Si₃N₄": {"in the gap": ["HSE06", "HISS", "TASK", "r²SCAN"]}, "in_HSE06": {"both_charges_can_be_the_lowest": true, "mass_weighted_distortion_angstrom_root_u": 15.6, "note": "The two charges differ in their bonds, so the distortion and any relaxation energy include that rebonding, which may have a barrier.", "from the edges of amorphous Si₃N₄, eV": {"over_valence": 2.42, "under_conduction": 2.02}, "from the edges of amorphous SiO₂, eV": {"over_valence": 5.05, "under_conduction": 2.42}, "eV in a cell of twice the area": 2.4}}, {"charges": "0/−1", "eV": {"HSE06": 1.94, "HISS": 2.57, "TASK": 1.38, "r²SCAN": 1.32}, "against amorphous Si₃N₄": {"in the gap": ["HSE06", "HISS", "TASK", "r²SCAN"]}, "in_HSE06": {"both_charges_can_be_the_lowest": false, "mass_weighted_distortion_angstrom_root_u": 9.9, "note": "The two charges differ in their bonds, so the distortion and any relaxation energy include that rebonding, which may have a barrier.", "from the edges of amorphous Si₃N₄, eV": {"over_valence": 1.94, "under_conduction": 2.5}, "from the edges of amorphous SiO₂, eV": {"over_valence": 4.57, "under_conduction": 2.9}, "at the fixed atoms of charge 0": {"vertical_level_eV": 4.47, "relaxation_energy_eV": 2.52}, "at the fixed atoms of charge −1": {"vertical_level_eV": -0.03, "relaxation_energy_eV": 1.97}, "eV in a cell of twice the area": 1.9}}], "U = E(q+1) + E(q−1) − 2E(q), in eV, by q": {"0": {"HSE06": -0.95, "HISS": -0.8, "TASK": -1.1, "r²SCAN": -0.87}}, "charge_states": [{"charge": "+1", "formation_energy_eV": {"HSE06": 0.89, "HISS": 0.6, "r²SCAN": 1.67}, "in_HSE06": {"net_spin_moment_mu_B": 0, "atoms": [{"atom": "Si113", "bonds_angstrom": {"O224": 1.607, "O218": 1.625, "O234": 1.628, "N10": 1.739}, "bond_angles_degrees": [101.5, 103.8, 107.3, 108.8, 111.0, 123.9], "iao_charge": 1.74, "iao_charge_in_the_clean_stack": 1.67}, {"atom": "Si165", "bonds_angstrom": {"O248": 1.591, "O217": 1.624, "O234": 1.626, "N92": 1.724}, "bond_angles_degrees": [101.3, 104.1, 106.8, 112.8, 115.0, 116.7], "iao_charge": 1.78, "iao_charge_in_the_clean_stack": 1.75}, {"atom": "Si144", "bonds_angstrom": {"H93": 1.455, "O228": 1.599, "O221": 1.622, "N92": 1.711}, "bond_angles_degrees": [102.3, 106.9, 107.9, 112.0, 112.5, 114.9], "iao_charge": 1.51, "iao_charge_in_the_clean_stack": 1.66}, {"atom": "N92", "bonds_angstrom": {"Si123": 1.705, "Si144": 1.711, "Si165": 1.724}, "bond_angles_degrees": [113.4, 113.9, 120.1], "iao_charge": -1.15, "iao_charge_in_the_clean_stack": -1.03}, {"atom": "H93", "bonds_angstrom": {"Si144": 1.455}, "iao_charge": -0.22, "iao_charge_in_the_clean_stack": 0.33}, {"atom": "Si179", "bonds_angstrom": {"O254": 1.587, "O214": 1.593, "N52": 1.681, "N80": 1.826}, "bond_angles_degrees": [88.9, 105.7, 109.3, 113.5, 114.6, 120.6], "iao_charge": 1.7, "iao_charge_in_the_clean_stack": 1.72}, {"atom": "O234", "bonds_angstrom": {"Si165": 1.626, "Si113": 1.628}, "bond_angles_degrees": [149.8], "iao_charge": -0.9, "iao_charge_in_the_clean_stack": -0.91}], "distances_across_the_defect_angstrom": {"Si165–Si144": 2.87, "Si113–Si165": 3.14, "Si113–Si144": 3.69}, "new_bonds_angstrom": {"N80–Si179": 1.83, "N92–Si165": 1.72, "H93–Si144": 1.45, "Si113–O234": 1.63}, "broken_bonds_angstrom": {"N92–H93": 2.55, "Si179–O234": 4.22}, "largest_move_of_a_host_atom_angstrom": {"within 5 Å": 1.85, "beyond": 0.91}, "included_correction_for_periodic_images_eV": 0.09, "near_atoms_angstrom": {"O234": [-0.04, -0.84, -0.35], "Si165": [1.51, -0.37, -0.25], "Si113": [-1.56, -0.81, 0.25], "N92": [1.43, 0.88, 0.93], "Si144": [0.53, 2.24, 0.42], "O228": [0.11, 2.15, -1.12], "N10": [-1.99, -0.08, 1.77], "O248": [2.11, 0.08, -1.66], "O218": [-2.55, -0.19, -0.88], "Si123": [1.27, 0.3, 2.53], "O221": [-0.82, 2.44, 1.3], "O217": [2.56, -1.44, 0.37], "O224": [-1.89, -2.35, 0.53], "Si148": [-1.44, 1.42, 2.45], "N11": [1.15, -1.49, 2.62], "N44": [0.01, 1.18, 3.35], "H93": [1.44, 3.37, 0.43], "N52": [-0.13, -4.29, 1.8], "O254": [2.63, -3.67, 1.62], "Si179": [1.39, -4.52, 1.12], "O214": [1.38, -4.78, -0.45], "N80": [1.45, 5.13, 1.9]}}, "change of HSE06's formation energy in a cell of twice the area, eV": 0.03, "higher_forms_without_the_electronic_search": {"r²SCAN": [{"eV_higher": 1.11, "net_spin_moment_mu_B": 0, "new_bonds_angstrom": {"N92–Si165": 1.85, "Si113–Si144": 2.35}}, {"eV_higher": 1.17, "net_spin_moment_mu_B": 0, "new_bonds_angstrom": {"N90–Si113": 1.95, "N92–Si165": 1.75, "H93–Si144": 1.47, "Si113–O221": 1.83}, "broken_bonds_angstrom": {"N92–H93": 2.54}}, {"eV_higher": 1.7, "net_spin_moment_mu_B": 0, "new_bonds_angstrom": {"N80–Si144": 1.89, "Si113–Si165": 2.56}}, {"eV_higher": 1.85, "net_spin_moment_mu_B": 0, "new_bonds_angstrom": {"Si113–O234": 1.74, "Si144–O234": 1.81, "Si165–Si179": 2.57}, "broken_bonds_angstrom": {"Si179–O234": 3.6}}, {"eV_higher": 2.51, "net_spin_moment_mu_B": 0, "new_bonds_angstrom": {"Si113–O221": 1.73, "Si144–Si165": 2.36}}]}}, {"charge": "0", "formation_energy_eV": {"HSE06": 3.79, "HISS": 3.97, "r²SCAN": 3.87}, "in_HSE06": {"net_spin_moment_mu_B": 1, "atoms": [{"atom": "Si113", "bonds_angstrom": {"O224": 1.629, "O218": 1.642, "N10": 1.732}, "bond_angles_degrees": [99.7, 107.6, 114.7], "iao_charge": 1.27, "iao_charge_in_the_clean_stack": 1.67}, {"atom": "Si165", "bonds_angstrom": {"O248": 1.597, "O217": 1.632, "O234": 1.649, "N92": 1.72}, "bond_angles_degrees": [99.5, 103.5, 111.2, 113.0, 114.0, 114.7], "iao_charge": 1.76, "iao_charge_in_the_clean_stack": 1.75}, {"atom": "Si144", "bonds_angstrom": {"H93": 1.449, "O228": 1.6, "O221": 1.626, "N92": 1.725}, "bond_angles_degrees": [105.6, 107.2, 109.5, 110.8, 111.2, 112.6], "iao_charge": 1.47, "iao_charge_in_the_clean_stack": 1.66}, {"atom": "N92", "bonds_angstrom": {"Si123": 1.709, "Si165": 1.72, "Si144": 1.725}, "bond_angles_degrees": [113.6, 115.1, 131.3], "iao_charge": -1.13, "iao_charge_in_the_clean_stack": -1.03}, {"atom": "H93", "bonds_angstrom": {"Si144": 1.449}, "iao_charge": -0.17, "iao_charge_in_the_clean_stack": 0.33}], "distances_across_the_defect_angstrom": {"Si165–Si144": 3.14, "Si113–Si144": 3.43, "Si113–Si165": 3.57}, "new_bonds_angstrom": {"N92–Si165": 1.72, "H93–Si144": 1.45}, "broken_bonds_angstrom": {"N92–H93": 2.56}, "largest_move_of_a_host_atom_angstrom": {"within 5 Å": 1.49, "beyond": 0.68}, "hirshfeld_spins": {"Si113": 0.59}, "hyperfine_couplings_MHz": [{"atom": "Si113", "isotope": "Si-29", "isotropic": -1155.1, "principal_values": [-1282.9, -1091.9, -1090.7]}, {"atom": "O218", "isotope": "O-17", "isotropic": -83.5, "principal_values": [-104.8, -73.5, -72.3]}, {"atom": "O224", "isotope": "O-17", "isotropic": -57.4, "principal_values": [-68.6, -52.2, -51.3]}, {"atom": "N10", "isotope": "N-14", "isotropic": 25.9, "principal_values": [22.4, 22.8, 32.4]}], "localised_orbitals": [{"eV": 0.78, "spin": "up", "filling": 1.0, "share_on_the_near_atoms": 0.92, "largest_shares": {"Si113": 0.52, "N92": 0.09, "O218": 0.09}}, {"eV": 3.94, "spin": "down", "filling": 0.0, "share_on_the_near_atoms": 0.89, "largest_shares": {"Si113": 0.51}}], "included_correction_for_periodic_images_eV": 0.0, "near_atoms_angstrom": {"N92": [1.12, 0.58, 0.79], "Si113": [-1.73, -0.64, 0.33], "Si165": [1.79, -0.63, -0.22], "Si144": [0.35, 2.08, 0.42], "O234": [0.94, -2.04, -0.26], "O228": [0.05, 2.19, -1.15], "O248": [2.12, -0.05, -1.67], "O221": [-1.09, 2.21, 1.15], "Si123": [1.22, 0.22, 2.46], "O218": [-2.73, -0.08, -0.85], "N10": [-2.16, -0.15, 1.93], "O224": [-1.98, -2.24, 0.45], "Si148": [-1.54, 1.37, 2.48], "N11": [1.23, -1.54, 2.62], "O217": [3.11, -1.01, 0.66], "N44": [0.0, 1.18, 3.27], "H93": [1.27, 3.14, 0.81]}}, "change of HSE06's formation energy in a cell of twice the area, eV": 0.04, "higher_forms_without_the_electronic_search": {"r²SCAN": [{"eV_higher": 0.67, "net_spin_moment_mu_B": 1, "new_bonds_angstrom": {"N92–Si165": 1.72, "H93–Si123": 1.46, "Si113–Si144": 2.32}, "broken_bonds_angstrom": {"N11–Si123": 3.06, "N92–H93": 2.58}}, {"eV_higher": 1.11, "net_spin_moment_mu_B": 1, "new_bonds_angstrom": {"Si113–O234": 1.62, "Si144–O234": 1.65}, "broken_bonds_angstrom": {"Si165–O234": 3.08, "Si179–O234": 3.91}}, {"eV_higher": 1.36, "net_spin_moment_mu_B": 1, "new_bonds_angstrom": {"N92–Si165": 1.82, "Si113–Si144": 2.45}}, {"eV_higher": 1.49, "net_spin_moment_mu_B": 1, "new_bonds_angstrom": {"Si113–Si144": 2.37}}, {"eV_higher": 1.63, "net_spin_moment_mu_B": 1, "new_bonds_angstrom": {"Si113–O221": 1.58, "Si144–Si165": 2.29}, "broken_bonds_angstrom": {"Si148–O221": 2.9}}, {"eV_higher": 1.66, "net_spin_moment_mu_B": 1, "new_bonds_angstrom": {"Si144–Si165": 2.42}}]}}, {"charge": "−1", "formation_energy_eV": {"HSE06": 5.73, "HISS": 6.54, "r²SCAN": 5.19}, "in_HSE06": {"net_spin_moment_mu_B": 0, "atoms": [{"atom": "Si113", "bonds_angstrom": {"O224": 1.644, "O218": 1.647, "N10": 1.748, "Si144": 2.319}, "bond_angles_degrees": [92.7, 97.9, 99.1, 104.8, 119.3, 144.6], "iao_charge": 1.25, "iao_charge_in_the_clean_stack": 1.67}, {"atom": "Si165", "bonds_angstrom": {"O217": 1.615, "O248": 1.627, "O234": 1.64, "N92": 1.715}, "bond_angles_degrees": [103.7, 107.1, 107.9, 109.0, 114.1, 115.1], "iao_charge": 1.74, "iao_charge_in_the_clean_stack": 1.75}, {"atom": "Si144", "bonds_angstrom": {"O228": 1.594, "O221": 1.635, "N92": 1.707, "Si113": 2.319}, "bond_angles_degrees": [93.4, 102.7, 105.9, 112.2, 112.4, 128.1], "iao_charge": 1.33, "iao_charge_in_the_clean_stack": 1.66}, {"atom": "N11", "bonds_angstrom": {"Si119": 1.698, "Si159": 1.706, "Si179": 2.196}, "bond_angles_degrees": [77.7, 130.6, 136.6], "iao_charge": -1.16, "iao_charge_in_the_clean_stack": -1.1}, {"atom": "Si123", "bonds_angstrom": {"H93": 1.461, "N92": 1.735, "N8": 1.755, "N44": 1.788}, "bond_angles_degrees": [90.8, 105.7, 107.8, 108.2, 117.9, 126.8], "iao_charge": 1.3, "iao_charge_in_the_clean_stack": 1.46}, {"atom": "N92", "bonds_angstrom": {"Si144": 1.707, "Si165": 1.715, "Si123": 1.735}, "bond_angles_degrees": [112.3, 116.5, 129.9], "iao_charge": -1.17, "iao_charge_in_the_clean_stack": -1.03}, {"atom": "H93", "bonds_angstrom": {"Si123": 1.461}, "iao_charge": -0.16, "iao_charge_in_the_clean_stack": 0.33}], "distances_across_the_defect_angstrom": {"Si113–Si144": 2.32, "Si165–Si144": 2.84, "Si113–Si165": 3.66}, "new_bonds_angstrom": {"N11–Si179": 2.2, "N92–Si165": 1.72, "H93–Si123": 1.46, "Si113–Si144": 2.32}, "broken_bonds_angstrom": {"N11–Si123": 3.36, "N92–H93": 2.55}, "largest_move_of_a_host_atom_angstrom": {"within 5 Å": 1.0, "beyond": 0.54}, "localised_orbitals": [{"eV": -0.22, "spin": "both", "filling": 1.0, "share_on_the_near_atoms": 0.61, "largest_shares": {"N92": 0.14, "Si113": 0.11, "Si144": 0.1, "N11": 0.06}}], "included_correction_for_periodic_images_eV": 0.12, "near_atoms_angstrom": {"Si144": [-0.26, 1.29, 0.14], "N92": [1.21, 0.74, 0.81], "Si113": [-1.75, -0.47, 0.35], "Si165": [1.88, -0.56, -0.09], "O234": [0.96, -1.92, -0.14], "O228": [-0.04, 2.25, -1.11], "O248": [2.16, -0.04, -1.6], "O221": [-1.09, 2.24, 1.18], "O224": [-1.89, -2.1, 0.46], "N10": [-2.11, -0.08, 2.01], "O218": [-2.83, -0.04, -0.83], "Si123": [1.62, 1.33, 2.39], "Si148": [-1.48, 1.46, 2.57], "O217": [3.23, -0.94, 0.73], "N11": [1.33, -2.01, 2.56], "Si179": [1.12, -3.31, 0.8], "N44": [0.1, 1.49, 3.32], "Si159": [2.92, -2.03, 1.94], "H93": [2.41, 2.53, 2.17], "N8": [2.35, 0.42, 3.7], "Si119": [0.78, -2.02, 4.17]}}, "change of HSE06's formation energy in a cell of twice the area, eV": -0.01, "higher_forms_without_the_electronic_search": {"r²SCAN": [{"eV_higher": 1.06, "net_spin_moment_mu_B": 0, "new_bonds_angstrom": {"N92–Si165": 1.83, "H93–Si144": 1.45}, "broken_bonds_angstrom": {"N92–H93": 2.58}}, {"eV_higher": 1.96, "net_spin_moment_mu_B": 0, "new_bonds_angstrom": {"Si113–Si144": 2.38, "Si144–Si165": 2.47}}, {"eV_higher": 2.04, "net_spin_moment_mu_B": 0, "new_bonds_angstrom": {"Si113–Si144": 2.37, "Si144–Si165": 2.43}}, {"eV_higher": 2.37, "net_spin_moment_mu_B": 0, "new_bonds_angstrom": {"Si113–Si144": 2.41, "Si113–Si165": 2.59}}, {"eV_higher": 3.22, "net_spin_moment_mu_B": 0, "new_bonds_angstrom": {"N92–Si165": 1.8, "Si113–Si144": 2.58}}]}}], "to_add_to_HSE06's_formation_energies_eV": {"with N from amorphous Si₃N₄ that is in equilibrium with the element Si": -1.57}, "charges_tried_and_not_held": {"r²SCAN": {"+3": "a hole lay in the stack's own filled states, wholly or in part", "+2": "a hole lay in the stack's own filled states, wholly or in part"}}, "agreement_of_the_functionals": {"formation_energies_of_one_sign": "3 of 3"}, "run_times": ["r²SCAN relaxation in our DFT code (264 atoms): 46 s on 16 vCPUs (AMD EPYC).", "search of the defect's forms with the learned potential PET-MAD, 2 runs (263 atoms): 355 to 555 s each on 16 vCPUs (AMD EPYC, Intel Xeon).", "r²SCAN single point with a search for lower states in our DFT code (264 atoms): 84 s on 16 vCPUs (AMD EPYC).", "r²SCAN rough single points on the proposed forms in our DFT code, 6 runs (263 atoms): 89 to 142 s each on 16 vCPUs (AMD EPYC 9755, Intel Xeon 6975P-C).", "r²SCAN relaxation in our DFT code, 48 runs (263 to 264 atoms): 11 to 31 s each on one H100.", "relaxations with a learned potential, and not DFT, 7 runs (263 atoms): 8 to 17 s each on one shared H100.", "r²SCAN single point with a search for lower states in our DFT code, 4 runs (263 atoms): 10 to 12 s each on one H100.", "HSE06 relaxation in our DFT code, 2 runs (264 to 528 atoms): 16 to 35 s each on one H200.", "HSE06 single point with a search for lower states in our DFT code, 7 runs (263 to 264 atoms): 29 to 33 s each on one H100.", "HSE06 relaxation in our DFT code, 6 runs (263 to 527 atoms): 14 to 67 s each on one H100.", "HISS single point with a search for lower states in our DFT code, 3 runs (263 atoms): 42 to 44 s each on one H100.", "HISS single point with a search for lower states in our DFT code (264 atoms): 40 s on one H200.", "TASK single point with a search for lower states in our DFT code, 3 runs (263 atoms): 10 to 13 s each on one H100.", "TASK single point with a search for lower states in our DFT code (264 atoms): 91 s on 16 vCPUs (AMD EPYC)."]}